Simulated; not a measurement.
{"formula": "RbK2Cu3P2", "space_group": "R-3m", "property": "orbital make-up of the electronic states", "method": {"name": "r²SCAN, with Löwdin's projections of the states", "program": "our DFT code", "known_error": "In our tests on 61 crystals, our DFT code and VASP agreed within 0.05 eV on a centre and 1 point on a share nine times in ten, but another choice of orbitals often changes a share by 10 to 60% of itself, and typically moves a centre by 0.1 eV, or by 0.3 for an early metal's d and 0.7 for a metal's p."}, "notes": ["Our DFT code projects the states on free atoms' orbitals, made orthogonal by Löwdin's method, and our own script averages over energy, so counts and shares are approximate.", "A shell's centre is the mean energy of the middle 80% of its filled states, over all its element's atoms, and its marks are the means around their 10% and 90% points. Its count includes its share of the bonds, so a formally empty shell has one too.", "Energies are from the valence-band top, and states are counted down to −12 eV, or −17 for Rb 4p, K 3p and P 3p. A shell may have gaps between its marks, so its centre is a mean and needn't be a level. Weight in a distant band can pull a mark far out, and the centre too.", "The shares of the highest filled and the lowest empty state are means over any states that are degenerate with them. Those within 0.3 eV can differ, since a flatter band nearby can outweigh that state.", "These states are calculated without spin–orbit coupling, which would split Rb 4p.", "The remaining notes are on the crystal's structure and ground state.", "The gap in r²SCAN is typically 20 to 30% too narrow, by our tests."], "caution": "Some of these results are doubtful; see the notes after them.", "values": {"filled_shells": {"Rb 4p": {"electrons_per_atom": 6.0, "centre_eV": -12.21, "lower_mark_eV": -12.3, "upper_mark_eV": -12.1}, "K 3p": {"electrons_per_atom": 6.0, "centre_eV": -14.47, "lower_mark_eV": -14.6, "upper_mark_eV": -14.4}, "Cu 3d": {"electrons_per_atom": 9.8, "centre_eV": -2.1, "lower_mark_eV": -3.3, "upper_mark_eV": -1.1}, "P 3p": {"electrons_per_atom": 4.5, "centre_eV": -2.09, "lower_mark_eV": -3.9, "upper_mark_eV": -0.3}}, "shares_within_0.3_eV_of_the_valence_band_top_percent": {"P 3p": 48, "Cu 3d": 40, "the rest": 13}, "shares_within_0.3_eV_of_the_conduction_band_bottom_percent": {"P 3p": 7, "Cu 3d": 2, "the rest": 91}, "shares_of_the_highest_filled_state_percent": {"Cu 3d": 50, "P 3p": 32, "the rest": 18}, "shares_of_the_lowest_empty_state_percent": {"P 3p": 5, "Cu 3d": 2, "the rest": 93}}, "structure": {"cell": {"a": 5.714, "c": 20.111}, "sites": [["Rb", "3a", 0, 0, 0], ["K", "6c", 0, 0, 0.4089], ["Cu", "9d", 0.5, 0, 0.5], ["P", "6c", 0, 0, 0.2416]], "relaxed_in": "r²SCAN", "starting_structure": "a calculated one, made by putting other elements into a structure from the Materials Project or the Crystallography Open Database and relaxing it with the learned potential PET-OMat"}, "ground_state": {"method": "r²SCAN", "program": "our DFT code", "energy_above_hull_meV_per_atom": 0, "magnetic_order": "none"}, "notes_on_the_results": {"notes": ["The highest energy at which Rb 4p holds most of the states is −12.09 eV, and the next band begins 1.45 eV above that. The highest energy at which K 3p holds most of the states is −14.34 eV, and the next band begins 2.05 eV above that.", "The rest of the states lies in shells that aren't named, such as most elements' outer s, or in no orbital, as between the atoms. At the conduction-band bottom it is so large that the named shells are a poor description. Most metals' empty p shells aren't projected on, so their neighbours' counts and shares take in part of that weight."]}, "run_times": {"this_property": ["Our DFT code, r²SCAN single point with density of states (8 atoms, 5×5×5 k-mesh, 12×12×12 k-mesh for the density of states): 21 s on 16 vCPUs (Intel Xeon)."]}}